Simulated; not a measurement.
{"formula": "MnS", "space_group": "Fm-3m", "property": "the gap and the moments in HISS, a hybrid with two range separations", "method": {"name": "a middle-range hybrid, starting from the crystal as relaxed in r²SCAN", "program": "dft", "run_in": "HISS", "in_general": "HISS has exact exchange only at middle range (Lucero et al., 2012). Spin–orbit coupling and zero-point motion are left out. Allowing for those, in our tests it usually beat HSE06 in main-group semiconductors above 1.5 eV (tetrahedral ones mostly within 0.3), copper and silver halides, and wide-gap ionic crystals, though there it stays too narrow. Narrower gaps were too wide, and transition-metal oxides' by up to 3 eV. The DFT code gives the levels and the moments, and our own scripts find the band edges among them.", "caveats": ["The authors of HISS fitted its three parameters partly to the band gaps of a small set of solids, and this crystal may have been among them."]}, "notes": ["The DFT code calculated the crystal as relaxed in r²SCAN, with no atom moved and in its magnetic order, in HISS, which has exact exchange only at middle range, on PBE: at most 36%, where two electrons are 0.8 Å apart, and none where they meet or are far apart."], "structure": {"cell": {"a": 5.169}, "sites": [["Mn", "4a", 0, 0, 0], ["S", "4b", 0.5, 0.5, 0.5]], "relaxed_in": "r²SCAN", "starting_structure": "a measured one from the Crystallography Open Database"}, "values": {"band_gap_by_HISS_in_eV": 3.61, "excess_of_the_least_direct_gap_over_the_band_gap_by_HISS_in_eV": 0.59}, "notes_on_the_results": {"notes": ["Band gap (HISS): 3.61 eV, indirect. The least direct gap is 4.20 eV. That is in the zone of the magnetic cell, which is twice as large as the crystal's primitive cell and folds its bands. r²SCAN's own gap is 1.71 eV, and its least direct gap is 2.15 eV.", "Moments in HISS: Mn 4.46 (4.30 before) μB, with a net moment of 0.00 μB per formula unit."]}, "run_times": {"this_calculation": ["HISS single point with band energies (4 atoms, 108 k-points, bands at 3 k-points, spin-polarised): 17 s on 16 vCPUs (AMD EPYC)."]}}